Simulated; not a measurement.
{"formula": "BiScTe3", "space_group": "R3m", "property": "point defect", "of": {"defect": "F on Te's site", "site": ["Te", "3a", 0, 0, 0.8221]}, "method": {"name": "r²SCAN+rVV10 supercell at one k-point, searched from several starting structures in PBEsol, corrected for its size, and set against HSE06's band edges", "program": "VASP 6.6.1, with our DFT code for the band edges and the permittivity, and pydefect 0.10.1 for the correction", "known_error": "Twenty donors' levels were 0.15 eV from measured ones on average, but the seven deeper than 0.1 eV were 0.4 off and the worst 1.4; formation energies were 0.5 eV off for Schottky and Frenkel pairs, nearly all in halides, and a like calculation of neutral oxygen vacancies was 0.8 eV off."}, "notes": ["Charges from +1 to −1 were calculated, in a supercell of 50 atoms whose images lie 11.2 Å apart. There, at one mean-value k-point, away from Γ, VASP relaxed 14 defect structures with PBEsol, and then, with r²SCAN+rVV10, the best at each charge that the defect held. A relaxation stops, often at its first step in the second functional, once it is predicted to gain under 4 meV more in the first or 8 meV in the second, and that gain is counted. One that runs out of steps may have up to 50 meV left. The size correction (after Kumagai and Oba) uses a static permittivity of 17 to 43 by axis. Of three sites it is on the one that is lowest at a charge of +1, by 0.57 and 1.03 eV in PBEsol. Its other charges were started only there, and on another site its levels may differ.", "F₂ is taken as no richer than at 1000 K and 1 bar, and all else is at 0 K.", "Only the nearest neighbours are listed, so longer bonds may be left out.", "The remaining notes are on the crystal's structure and ground state.", "Without spin–orbit coupling, the gap in r²SCAN+rVV10 of a compound of Pb, Bi or Po can be far wider than the real one, as it is in PbTe and Bi₂Te₃.", "With spin–orbit coupling a gap in r²SCAN+rVV10 is usually too narrow, so it needn't be nearer the real one than the gap without."], "values": {"host_band_gap_eV": 1.29, "stable_charges": [1, -1], "transition_levels": [{"charges": "+1/-1", "above_valence_band_eV": 0.9, "below_conduction_band_eV": 0.38}], "formation_energy_with_fermi_level_at_valence_band_top_eV": {"+1": 0.96, "-1": 2.77}, "formation_energy_with_fermi_level_in_mid_gap_eV": 1.6, "growth_for_these_energies": {"favours_the_defect": "most", "chemical_potentials_from_elements_at_0_K_eV": {"F": -4.72, "Te": -0.42}, "in_equilibrium_with": ["the phases into which the crystal would decompose, in its place", "solid Bi₂Te₃ from the Materials Project", "solid Sc₂Te₃ from the Materials Project", "solid Bi₄Te₃ from the Materials Project", "solid ScF₃ from the Materials Project"]}}, "structure": {"cell": {"a": 4.248, "c": 30.965}, "sites": [["Bi", "3a", 0, 0, 0], ["Sc", "3a", 0, 0, 0.2038], ["Te", "3a", 0, 0, 0.3895], ["Te", "3a", 0, 0, 0.5946], ["Te", "3a", 0, 0, 0.8221]], "relaxed_in": "r²SCAN+rVV10", "starting_structure": "a calculated one, made by putting other elements into a structure from the Materials Project or the Crystallography Open Database and relaxing it with the learned potential PET-OMat"}, "ground_state": {"method": "r²SCAN+rVV10", "program": "our DFT code", "energy_above_hull_meV_per_atom": 23, "magnetic_order": "none"}, "notes_on_the_results": {"notes": ["Aligned by the mean electrostatic potential, HSE06's valence-band top lies 0.11 eV below r²SCAN+rVV10's, and its conduction-band bottom 0.17 eV above r²SCAN+rVV10's, whose gap is 1.01 eV with the supercell's settings. Spin–orbit coupling is left out, and may narrow that gap by up to about 1 eV. Unless it is said below, a deep level stays put while those edges move, so its depth changes by that edge's shift.", "The level (+1/−1) takes more than one electron at once (negative U), and there the charge 0 lies 0.37 eV higher by a hydrogen-like estimate.", "At a charge of +1, it has 2 Sc at 2.09 Å, where Te had 3 Sc at 2.87 Å (of which 1 Sc is now 3.55 Å away), and lies 1.1 Å off the site. At a charge of −1, it has 2 Sc at 2.08 Å, where Te had 3 Sc at 2.87 Å (of which 1 Sc is now 3.69 Å away), and lies 1.1 Å off the site, and one Te atom has moved 0.9 Å towards the defect's site.", "These energies put the crystal 23 meV per atom above its competing phases of other formulas, which is within the functional's error, so it is taken as level with them, which narrows the chemical potentials' range or fixes them.", "At a charge of −1 the extra electrons spread widely from each of the search's usual starting structures that settled in PBEsol, whose conduction band lies too low. So four distorted starting structures were relaxed again at a k-point where that band lies 0.19 eV higher. The lowest structure that kept those electrons localised was relaxed in r²SCAN+rVV10 at the usual k-point, and kept them there too."]}, "run_times": {"this_property": ["Our DFT code, r²SCAN single point, 2 runs (5 atoms): 5 s (64 k-points) and 17 s (338 k-points) on 4 vCPUs (Intel Xeon).", "Our DFT code, r²SCAN single point with band energies, 5 runs (5 atoms): from 4 s (121 k-points, bands at 4 k-points) to 8 s (64 k-points, bands at 49 k-points) on 4 vCPUs, summing to 30 s.", "Our DFT code, HSE06 single point with band energies (5 atoms, 100 k-points, bands at 3 k-points): 93 s on 16 vCPUs (AMD EPYC).", "Our DFT code, r²SCAN DFPT Γ-point phonons, permittivity and Born charges with their ground state (5 atoms, 169 k-points, further k-points of its own for the field's response): 38 s on 16 vCPUs (AMD EPYC).", "pydefect, finite-size charge corrections, 13 runs: 2 to 3 s each on 4 vCPUs (AMD EPYC), summing to 31 s.", "Its runs, timed or not, include those on the perfect crystal, and any on an element, but not those behind its hull of competing phases."]}}